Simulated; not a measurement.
{"subject": "A step of wet etching: the Si–O bond of SiF₃–OSiH₃, attacked in water by HCl, with 3 further water molecules", "context": "The cluster is a free molecule that stands for one site of SiO₂, with no lattice to hold it. The etchant is met in hydrochloric acid and the SC-2 clean. Clusters and etchants are crossed systematically, so this needn't be a workable etch, and one step's rate isn't a film's etch rate.", "cluster_smiles": "F[Si:1](F)(F)[O:2][SiH3]", "etchant_smiles": "[ClH:3]", "numbered_atoms": "1 is the centre, 2 leaves it, and 3 or an atom like it attacks. Protons on N, O, S and halogens are free to move, so the names are of the starting forms.", "total_charge": 0, "method": {"search": "A learned potential (OrbMol-v2), with a correction for the solvent that we fitted to DFT, searched at random for the complexes, intermediates and saddles, with protons passing directly or by way of the other molecules. It kept only paths on which the named etchant breaks the named bond, though a water may bind the centre too, and which leave the cluster's other bonds whole. So an attack by another of the molecules, on another bond or on a capping group may be faster. Most of that search ran on a quicker network that we taught to copy the potential, which then refined the lowest. All structures are closed shells, so no path by way of radicals, or of the solid's own electrons and holes, was searched.", "structures_and_vibrations": "B3LYP-D4 in PySCF, in a C-PCM continuum of water with SMD's radii (but at least 2 Å for metals), then converged the lowest candidates, followed each saddle downhill to both its ends by relaxations in short steps, and gave the vibrations, by differences of its forces. Its basis is def2-SVP on H to F, and def2-TZVP on heavier atoms without the main groups' f functions, with diffuse functions on N, chalcogens and halogens. Every structure, vibration and energy here is from DFT or beyond. ", "energies": "Final energies are single points by PySCF, in the def2-TZVPD basis with density fitting, in SMD's continuum of water at 25 °C, with SMD18's radii for Br and I and at least 2 Å for each metal. Elements past Kr have def2's scalar-relativistic core potentials, and there is no other relativity, no spin–orbit coupling and no counterpoise correction. The second continuum is C-PCM, with 1.2 times the van der Waals radii (1.32 Å for H, and at least 2.4 Å for metals) and no surface tensions. The values in a vacuum are on the same structures. There most ions with two or more negative charges don't bind their last electrons, which only the basis holds in. CCSD(T) is a composite estimate of its basis limit in a vacuum, with ωB97M-V's solvation energy added: Hartree–Fock in quadruple zeta, MP2's correlation extrapolated from triple and quadruple zeta (both by PySCF), and Psi4's DLPNO-CCSD(T) less its local MP2 in triple zeta, with its normal cut-offs, but for a tight one on pairs and looser ones on triples. The bases are jun-cc-pV(n+d)Z for H, B to F and Al to Cl, cc-pwCVnZ for the d block, and aug-cc-pwCVnZ less its highest diffuse shell for the heavier p block, with core potentials from Cu on. The d block's outer cores and the heavier p block's d shells are correlated, and other cores are frozen. On 14 small reactions of ours, the local approximation was 0.014 eV (0.6% of their mean size) from canonical CCSD(T) on average, and at most 0.04 eV (3%), and bound every complex a little too weakly.", "charges_and_bond_orders": "Charges, Wiberg's bond orders (both in intrinsic atomic orbitals) and frontier levels are ωB97M-V's in SMD. Atoms are numbered by their lines in that point's own structure, and angles are in degrees.", "free_energies": "A free energy adds to each method's energy the zero-point and thermal terms of a rigid rotor and harmonic oscillator, with Grimme's free-rotor entropy for soft modes, at 1 mol/L. Each state is the lowest arrangement that was found for it, with no symmetry number or entropy of conformers, so values are for one bond. Changes of conformer and of hydrogen bonds, the moves of protons away from an intermediate's centre or within the reactants' and products' complexes, and a metal's uptake of water are all taken to be fast.", "barriers_and_rates": "The barrier is the largest rise in free energy along the path, from the separate reactants, their complex, or any intermediate that is reached before that rise's top. B3LYP-D4, with estimated thermal terms, judges which minima off the path are so reached. But where such a minimum seemed deep enough to raise the barrier, and its way in lay within about 30 kJ/mol of that top, ωB97M-V at 25 °C settles it for all methods. Every method's barrier is along the path that is lowest by ωB97M-V, which needn't be its own lowest. Rates are Eyring's, with no tunnelling or recrossing. The continuum is that of pure water at 25 °C at every temperature, which is a rough stand-in for a hot or concentrated bath, and its own entropy is counted in the energy. Bringing molecules together costs a gas's entropy here, so a barrier from the separate reactants probably grows too fast with temperature, by roughly 15 kJ/mol in 100 K, and these rates give no reliable activation energy."}, "known_errors": "These calculations missed their check against measurements, in every method. On 31 measured rates of molecules in water, ωB97M-V's barriers are 13 kJ/mol (17%) off on average, which is over a hundredfold in rate. It orders 49 of 53 clearly different pairs of molecules' rates rightly, but its differences are about as far off as the measured ones are large. Against 19 etch rates of Si, Ge and their compounds, each taken as one site's barrier, it's 27 kJ/mol (30%) off, and orders only 16 of 21 clear pairs rightly, so it doesn't predict selectivities. Its 22 activation energies are 30 kJ/mol (51%) too low on average. No molecule tested an oxidation, fluoride's attack on Si, or any bond of Si or Ge but Si–O, and nothing tested HfO₂, ZrO₂, a low-k film or any III–V compound but AlN. For Si–O bonds, ωB97M-V's barriers are 13 kJ/mol (19%) too high on average for four methylsiloxanes with H₃O⁺ and OH⁻, but 30 (30%) too low against six etch rates of silica. In our own tests, three new searches in place of the one, with an earlier and less thorough way of following them up, moved 102 barriers by 4 kJ/mol (6%) on average, 13 of them by over 10, and by at most 26. Converging and vibrating the structures again in a triple-zeta basis on every atom moved 21 smaller cases' barriers by 1.2 kJ/mol (1.4%) on average, and by at most 4. The forces leave out the grid's response. Adding it, on a finer grid, moved 34 structures' free energies by 0.3 kJ/mol on average (0.4% of a typical barrier), and by at most 3.", "separate_reactants": {"about": "The zero of every level is the cluster alone at 1 mol/L, and the etchant together with its waters at 1 mol/L, each in the continuum. That leaves out the coming together of Cl⁻ and H₃O⁺ from a dilute bath, whose free energy is +22 kJ/mol by ωB97M-V at 1 mol/L, from three waters round each.", "cluster": {"centre": "Si2", "centre's_charge": 2.16, "centre's_neighbours": [{"atoms": "Si2–O5", "group": "O(Si), which leaves", "length_ang": 1.569, "bond_order": 0.81, "charge": -1.02, "hydrogen_bonds_accepted": 0}, {"atoms": "Si2–F1", "group": "F", "length_ang": 1.585, "bond_order": 0.66, "charge": -0.57, "hydrogen_bonds_accepted": 0, "angle_from_the_leaving_atom": 112}, {"atoms": "Si2–F3", "group": "F", "length_ang": 1.586, "bond_order": 0.66, "charge": -0.57, "hydrogen_bonds_accepted": 0, "angle_from_the_leaving_atom": 112}, {"atoms": "Si2–F4", "group": "F", "length_ang": 1.586, "bond_order": 0.66, "charge": -0.57, "hydrogen_bonds_accepted": 0, "angle_from_the_leaving_atom": 112}], "highest_filled_eV": -11.712, "lowest_empty_eV": 0.612}, "etchant_with_its_waters": {"molecules": "Cl⁻ + H₃O⁺ + 2 H₂O", "highest_filled_eV": -9.665}}, "mechanism": "associative: the centre takes a new group, and the bond breaks afterwards", "lowest_path_found": [{"point": "the reactants' complex", "molecules": "Si₂H₃OF₃ + Cl⁻ + H₃O⁺ + 2 H₂O", "free_energy_at_25_C_kJ_per_mol": {"ωB97M-V": 21.8, "PBE0-D3(BJ)": 24.5, "r²SCAN-D4": 21.1, "LC-ωPBE-D3(BJ)": 23.5, "CCSD(T)": 25.7, "ωB97M-V in C-PCM": 28.6}, "energy_without_thermal_terms_by_ωB97M-V_kJ_per_mol": -29.1, "centre": "Si2", "centre's_charge": 2.12, "centre's_neighbours": [{"atoms": "Si2–O5", "group": "O(Si), which leaves", "length_ang": 1.574, "bond_order": 0.81, "charge": -1.02, "hydrogen_bonds_accepted": 0}, {"atoms": "Si2–F1", "group": "F", "length_ang": 1.584, "bond_order": 0.66, "charge": -0.57, "hydrogen_bonds_accepted": 0, "angle_from_the_leaving_atom": 115}, {"atoms": "Si2–F3", "group": "F", "length_ang": 1.593, "bond_order": 0.65, "charge": -0.57, "hydrogen_bonds_accepted": 0, "angle_from_the_leaving_atom": 109}, {"atoms": "Si2–F4", "group": "F", "length_ang": 1.584, "bond_order": 0.66, "charge": -0.56, "hydrogen_bonds_accepted": 0, "angle_from_the_leaving_atom": 114}]}, {"point": "saddle 1", "what": "Between the two ends of its descents, Si2–O8 forms.", "unstable_mode_per_cm": "150i", "that_mode_mostly_changes": ["Si2–O8"], "free_energy_at_25_C_kJ_per_mol": {"ωB97M-V": 40.4, "PBE0-D3(BJ)": 44.8, "r²SCAN-D4": 40.2, "LC-ωPBE-D3(BJ)": 42.5, "CCSD(T)": 46.1, "ωB97M-V in C-PCM": 46.7}, "energy_without_thermal_terms_by_ωB97M-V_kJ_per_mol": -17.3, "centre": "Si2", "centre's_charge": 2.07, "centre's_neighbours": [{"atoms": "Si2–O5", "group": "O(Si), which leaves", "length_ang": 1.595, "bond_order": 0.77, "charge": -1.02, "hydrogen_bonds_accepted": 0}, {"atoms": "Si2–F1", "group": "F", "length_ang": 1.603, "bond_order": 0.63, "charge": -0.58, "hydrogen_bonds_accepted": 0, "angle_from_the_leaving_atom": 119}, {"atoms": "Si2–F3", "group": "F", "length_ang": 1.601, "bond_order": 0.63, "charge": -0.58, "hydrogen_bonds_accepted": 0, "angle_from_the_leaving_atom": 119}, {"atoms": "Si2–F4", "group": "F", "length_ang": 1.63, "bond_order": 0.59, "charge": -0.61, "hydrogen_bonds_accepted": 0, "angle_from_the_leaving_atom": 100}, {"atoms": "Si2–O8", "group": "OH₂", "length_ang": 2.197, "bond_order": 0.24, "charge": -0.69, "hydrogen_bonds_accepted": 1, "angle_from_the_leaving_atom": 87}]}, {"point": "intermediate 1", "what": "an adduct", "molecules": "Si₂H₅O₂F₃ + Cl⁻ + H₃O⁺ + H₂O", "free_energy_at_25_C_kJ_per_mol": {"ωB97M-V": 32.2, "PBE0-D3(BJ)": 36.2, "r²SCAN-D4": 33.2, "LC-ωPBE-D3(BJ)": 32.2, "CCSD(T)": 37.3, "ωB97M-V in C-PCM": 44.9}, "energy_without_thermal_terms_by_ωB97M-V_kJ_per_mol": -29.5, "centre": "Si2", "centre's_charge": 2.04, "centre's_neighbours": [{"atoms": "Si2–O5", "group": "O(Si), which leaves", "length_ang": 1.629, "bond_order": 0.71, "charge": -1.03, "hydrogen_bonds_accepted": 0}, {"atoms": "Si2–F1", "group": "F", "length_ang": 1.621, "bond_order": 0.61, "charge": -0.59, "hydrogen_bonds_accepted": 0, "angle_from_the_leaving_atom": 120}, {"atoms": "Si2–F3", "group": "F", "length_ang": 1.621, "bond_order": 0.61, "charge": -0.59, "hydrogen_bonds_accepted": 0, "angle_from_the_leaving_atom": 118}, {"atoms": "Si2–F4", "group": "F", "length_ang": 1.667, "bond_order": 0.56, "charge": -0.62, "hydrogen_bonds_accepted": 0, "angle_from_the_leaving_atom": 96}, {"atoms": "Si2–O9", "group": "OH₂", "length_ang": 1.89, "bond_order": 0.4, "charge": -0.7, "hydrogen_bonds_accepted": 0, "angle_from_the_leaving_atom": 90}]}, {"point": "saddle 2", "what": "Between the two ends of its descents, H18 moves from O9 to O10.", "unstable_mode_per_cm": "91i", "that_mode_mostly_changes": ["O10–H18", "O9–H18"], "free_energy_at_25_C_kJ_per_mol": {"ωB97M-V": 62.8, "PBE0-D3(BJ)": 63.1, "r²SCAN-D4": 57.8, "LC-ωPBE-D3(BJ)": 60.2, "CCSD(T)": 70.2, "ωB97M-V in C-PCM": 72.9}, "energy_without_thermal_terms_by_ωB97M-V_kJ_per_mol": 3.4, "centre": "Si2", "centre's_charge": 2.04, "centre's_neighbours": [{"atoms": "Si2–O5", "group": "O(Si), which leaves", "length_ang": 1.698, "bond_order": 0.61, "charge": -0.99, "hydrogen_bonds_accepted": 1}, {"atoms": "Si2–F1", "group": "F", "length_ang": 1.653, "bond_order": 0.58, "charge": -0.61, "hydrogen_bonds_accepted": 0, "angle_from_the_leaving_atom": 155}, {"atoms": "Si2–F3", "group": "F", "length_ang": 1.611, "bond_order": 0.61, "charge": -0.59, "hydrogen_bonds_accepted": 0, "angle_from_the_leaving_atom": 103}, {"atoms": "Si2–F4", "group": "F", "length_ang": 1.658, "bond_order": 0.57, "charge": -0.6, "hydrogen_bonds_accepted": 0, "angle_from_the_leaving_atom": 90}, {"atoms": "Si2–O9", "group": "OH₂", "length_ang": 1.786, "bond_order": 0.51, "charge": -0.72, "hydrogen_bonds_accepted": 0, "angle_from_the_leaving_atom": 85}], "other_changing_bonds": [{"atoms": "O9–H18", "length_ang": 1.096, "bond_order": 0.53}, {"atoms": "O10–H18", "length_ang": 1.356, "bond_order": 0.29}]}, {"point": "intermediate 2", "what": "an adduct", "molecules": "Si₂H₄O₂F₃⁻ + Cl⁻ + 2 H₃O⁺", "free_energy_at_25_C_kJ_per_mol": {"ωB97M-V": 39.7, "PBE0-D3(BJ)": 41.0, "r²SCAN-D4": 34.9, "LC-ωPBE-D3(BJ)": 37.4, "CCSD(T)": 47.9, "ωB97M-V in C-PCM": 52.6}, "energy_without_thermal_terms_by_ωB97M-V_kJ_per_mol": -23.6, "centre": "Si2", "centre's_charge": 2.02, "centre's_neighbours": [{"atoms": "Si2–O5", "group": "O(Si), which leaves", "length_ang": 1.686, "bond_order": 0.63, "charge": -0.98, "hydrogen_bonds_accepted": 1}, {"atoms": "Si2–F1", "group": "F", "length_ang": 1.676, "bond_order": 0.52, "charge": -0.64, "hydrogen_bonds_accepted": 0, "angle_from_the_leaving_atom": 91}, {"atoms": "Si2–F3", "group": "F", "length_ang": 1.633, "bond_order": 0.61, "charge": -0.59, "hydrogen_bonds_accepted": 0, "angle_from_the_leaving_atom": 118}, {"atoms": "Si2–F4", "group": "F", "length_ang": 1.7, "bond_order": 0.51, "charge": -0.63, "hydrogen_bonds_accepted": 0, "angle_from_the_leaving_atom": 91}, {"atoms": "Si2–O9", "group": "OH", "length_ang": 1.686, "bond_order": 0.65, "charge": -0.83, "hydrogen_bonds_accepted": 1, "angle_from_the_leaving_atom": 121}]}, {"point": "saddle 3", "what": "Between the two ends of its descents, Si2–Cl7 forms, H17 moves from O8 to O9 and H20 moves from O10 to O5.", "unstable_mode_per_cm": "58i", "that_mode_mostly_changes": ["O5–H20", "Si2–Cl7"], "free_energy_at_25_C_kJ_per_mol": {"ωB97M-V": 65.4, "PBE0-D3(BJ)": 76.9, "r²SCAN-D4": 67.4, "LC-ωPBE-D3(BJ)": 66.9, "CCSD(T)": 78.2, "ωB97M-V in C-PCM": 75.3}, "energy_without_thermal_terms_by_ωB97M-V_kJ_per_mol": 4.0, "centre": "Si2", "centre's_charge": 1.89, "centre's_neighbours": [{"atoms": "Si2–O5", "group": "O(Si), which leaves", "length_ang": 1.748, "bond_order": 0.55, "charge": -0.94, "hydrogen_bonds_accepted": 1}, {"atoms": "Si2–F1", "group": "F", "length_ang": 1.654, "bond_order": 0.55, "charge": -0.62, "hydrogen_bonds_accepted": 0, "angle_from_the_leaving_atom": 92}, {"atoms": "Si2–F3", "group": "F", "length_ang": 1.656, "bond_order": 0.55, "charge": -0.62, "hydrogen_bonds_accepted": 0, "angle_from_the_leaving_atom": 96}, {"atoms": "Si2–F4", "group": "F", "length_ang": 1.665, "bond_order": 0.54, "charge": -0.61, "hydrogen_bonds_accepted": 0, "angle_from_the_leaving_atom": 93}, {"atoms": "Si2–Cl7", "group": "Cl", "length_ang": 2.495, "bond_order": 0.42, "charge": -0.61, "hydrogen_bonds_accepted": 1, "angle_from_the_leaving_atom": 87}, {"atoms": "Si2–O9", "group": "OH₂", "length_ang": 1.852, "bond_order": 0.44, "charge": -0.68, "hydrogen_bonds_accepted": 0, "angle_from_the_leaving_atom": 173}], "other_changing_bonds": [{"atoms": "O5–H20", "length_ang": 1.365, "bond_order": 0.28}, {"atoms": "O8–H17", "length_ang": 1.539, "bond_order": 0.18}, {"atoms": "O9–H17", "length_ang": 1.027, "bond_order": 0.64}, {"atoms": "O10–H20", "length_ang": 1.095, "bond_order": 0.54}]}, {"point": "intermediate 3", "what": "an adduct", "molecules": "Si₂H₆O₂ClF₃ + 2 H₂O", "free_energy_at_25_C_kJ_per_mol": {"ωB97M-V": 45.1, "PBE0-D3(BJ)": 58.8, "r²SCAN-D4": 54.4, "LC-ωPBE-D3(BJ)": 44.3, "CCSD(T)": 55.4, "ωB97M-V in C-PCM": 52.8}, "energy_without_thermal_terms_by_ωB97M-V_kJ_per_mol": -20.1, "centre": "Si2", "centre's_charge": 1.84, "centre's_neighbours": [{"atoms": "Si2–O5", "group": "OH(Si), which leaves", "length_ang": 1.88, "bond_order": 0.4, "charge": -0.83, "hydrogen_bonds_accepted": 0}, {"atoms": "Si2–F1", "group": "F", "length_ang": 1.658, "bond_order": 0.53, "charge": -0.63, "hydrogen_bonds_accepted": 0, "angle_from_the_leaving_atom": 87}, {"atoms": "Si2–F3", "group": "F", "length_ang": 1.674, "bond_order": 0.51, "charge": -0.61, "hydrogen_bonds_accepted": 0, "angle_from_the_leaving_atom": 85}, {"atoms": "Si2–F4", "group": "F", "length_ang": 1.658, "bond_order": 0.55, "charge": -0.62, "hydrogen_bonds_accepted": 0, "angle_from_the_leaving_atom": 177}, {"atoms": "Si2–Cl7", "group": "Cl", "length_ang": 2.214, "bond_order": 0.67, "charge": -0.5, "hydrogen_bonds_accepted": 0, "angle_from_the_leaving_atom": 90}, {"atoms": "Si2–O10", "group": "OH₂", "length_ang": 1.873, "bond_order": 0.41, "charge": -0.69, "hydrogen_bonds_accepted": 0, "angle_from_the_leaving_atom": 87}]}, {"point": "saddle 4", "what": "Between the two ends of its descents, Si2–O5 breaks and H14 moves from O10 to O9.", "unstable_mode_per_cm": "55i", "that_mode_mostly_changes": ["Si2–O5"], "free_energy_at_25_C_kJ_per_mol": {"ωB97M-V": 75.0, "PBE0-D3(BJ)": 83.8, "r²SCAN-D4": 79.3, "LC-ωPBE-D3(BJ)": 76.5, "CCSD(T)": 84.6, "ωB97M-V in C-PCM": 87.7}, "energy_without_thermal_terms_by_ωB97M-V_kJ_per_mol": 15.4, "centre": "Si2", "centre's_charge": 1.89, "centre's_neighbours": [{"atoms": "Si2–O5", "group": "OH(Si), which leaves", "length_ang": 2.82, "bond_order": 0.07, "charge": -0.9, "hydrogen_bonds_accepted": 0}, {"atoms": "Si2–F1", "group": "F", "length_ang": 1.661, "bond_order": 0.55, "charge": -0.63, "hydrogen_bonds_accepted": 0, "angle_from_the_leaving_atom": 81}, {"atoms": "Si2–F3", "group": "F", "length_ang": 1.639, "bond_order": 0.58, "charge": -0.59, "hydrogen_bonds_accepted": 0, "angle_from_the_leaving_atom": 73}, {"atoms": "Si2–F4", "group": "F", "length_ang": 1.627, "bond_order": 0.59, "charge": -0.6, "hydrogen_bonds_accepted": 0, "angle_from_the_leaving_atom": 176}, {"atoms": "Si2–Cl7", "group": "Cl", "length_ang": 2.26, "bond_order": 0.62, "charge": -0.53, "hydrogen_bonds_accepted": 0, "angle_from_the_leaving_atom": 88}, {"atoms": "Si2–O10", "group": "OH", "length_ang": 1.695, "bond_order": 0.64, "charge": -0.83, "hydrogen_bonds_accepted": 1, "angle_from_the_leaving_atom": 77}], "other_changing_bonds": [{"atoms": "O9–H14", "length_ang": 1.058, "bond_order": 0.59}, {"atoms": "O10–H14", "length_ang": 1.432, "bond_order": 0.23}]}, {"point": "the products' complex", "molecules": "SiHOClF₃⁻ + SiH₄O + H₃O⁺ + H₂O", "free_energy_at_25_C_kJ_per_mol": {"ωB97M-V": 51.9, "PBE0-D3(BJ)": 53.9, "r²SCAN-D4": 52.1, "LC-ωPBE-D3(BJ)": 50.4, "CCSD(T)": 59.6, "ωB97M-V in C-PCM": 62.4}, "energy_without_thermal_terms_by_ωB97M-V_kJ_per_mol": -4.3, "centre": "Si2", "centre's_charge": 1.91, "centre's_neighbours": [{"atoms": "Si2–O5", "group": "OH(Si), which leaves", "length_ang": 3.797, "bond_order": 0, "charge": -0.88, "hydrogen_bonds_accepted": 1}, {"atoms": "Si2–F1", "group": "F", "length_ang": 1.693, "bond_order": 0.5, "charge": -0.6, "hydrogen_bonds_accepted": 1}, {"atoms": "Si2–F3", "group": "F", "length_ang": 1.624, "bond_order": 0.6, "charge": -0.58, "hydrogen_bonds_accepted": 0}, {"atoms": "Si2–F4", "group": "F", "length_ang": 1.62, "bond_order": 0.61, "charge": -0.59, "hydrogen_bonds_accepted": 0}, {"atoms": "Si2–Cl7", "group": "Cl", "length_ang": 2.258, "bond_order": 0.63, "charge": -0.53, "hydrogen_bonds_accepted": 0}, {"atoms": "Si2–O8", "group": "OH", "length_ang": 1.662, "bond_order": 0.69, "charge": -0.85, "hydrogen_bonds_accepted": 1}]}], "barrier": {"at_25_C_kJ_per_mol": {"ωB97M-V": 75.0, "PBE0-D3(BJ)": 83.8, "r²SCAN-D4": 79.3, "LC-ωPBE-D3(BJ)": 76.5, "CCSD(T)": 84.6, "ωB97M-V in C-PCM": 87.7}, "range_over_the_methods_kJ_per_mol": 12.7, "that_range_as_percent_of_ωB97M-V's_barrier": 17, "by_ωB97M-V_it_runs": "from the separate reactants to saddle 4", "its_parts_by_ωB97M-V_kJ_per_mol": {"energy_in_a_vacuum": 89.1, "the_continuum": -73.7, "zero_point_energy": 6.3, "thermal_enthalpy": 0.3, "minus_T_times_entropy": 53.0}, "the_same_rise_by_the_structures'_B3LYP-D4_kJ_per_mol": 86.0}, "rates": [{"celsius": 25, "barrier_by_ωB97M-V_kJ_per_mol": 75.0, "log10_of_the_rate_per_second_with_1_mol_per_L_of_etchant_with_its_parts_together": {"ωB97M-V": -0.3, "PBE0-D3(BJ)": -1.9, "r²SCAN-D4": -1.1, "LC-ωPBE-D3(BJ)": -0.6, "CCSD(T)": -2.0, "ωB97M-V in C-PCM": -2.6}}, {"celsius": 80, "barrier_by_ωB97M-V_kJ_per_mol": 84.9, "log10_of_the_rate_per_second_with_1_mol_per_L_of_etchant_with_its_parts_together": {"ωB97M-V": 0.3, "PBE0-D3(BJ)": -1.0, "r²SCAN-D4": -0.3, "LC-ωPBE-D3(BJ)": 0.1, "CCSD(T)": -1.1, "ωB97M-V in C-PCM": -1.6}}], "net_reaction": {"about": "That bond's reaction with the neutral reagent, between separate molecules in the continuum with no explicit water, each at 1 mol/L but for water, which is pure. Against eight measured equilibria, ωB97M-V's net reactions are 28 kJ/mol (109%) too favourable for the four in which HF replaces a borate's OH, and 6 (47%) off on average for the rest.", "smiles": "Cl + F[Si](F)(F)O[SiH3] >> F[Si](F)(F)Cl + O[SiH3]", "free_energy_at_25_C_kJ_per_mol": {"ωB97M-V": 33.2, "PBE0-D3(BJ)": 29.7, "r²SCAN-D4": 31.8, "LC-ωPBE-D3(BJ)": 34.2, "CCSD(T)": 36.4, "ωB97M-V in C-PCM": 39.3}, "energy_without_thermal_terms_by_ωB97M-V_kJ_per_mol": 34.1}, "other_saddles_or_held_points": {"about": "These are the structures' own B3LYP-D4 energies, with no thermal terms, above the reactants' complex. None is on the paths above.", "list": [{"between": ["an adduct", "an adduct"], "is_a_saddle": true, "energy_kJ_per_mol": 46.8, "changing_bonds_ang": ["Si–O 3.03", "O–H 1.04", "O–H 1.50"]}, {"between": ["intermediate 1", "an adduct"], "is_a_saddle": true, "energy_kJ_per_mol": 51.8, "changing_bonds_ang": ["Si–O 2.61", "O–H 1.54", "O–H 1.03"]}, {"between": ["the products' complex", "an adduct"], "is_a_saddle": true, "energy_kJ_per_mol": 56.1, "changing_bonds_ang": ["Si–O 2.25"]}, {"between": ["an adduct", "an adduct"], "is_a_saddle": true, "energy_kJ_per_mol": 57.2, "changing_bonds_ang": ["Si–Cl 2.94"]}]}, "starts_in_the_search": 8509, "series": ["Si–OSiH₃, with OH or F on the centre, in which what changes is the number of F groups on the centre", "Si–OSiH₃, with F or OSiH₃ on the centre, in which what changes is the number of OSiH₃ groups on the centre", "SiF₃ bound to another Si through O, in which what changes is the group that leaves", "Si–OSiH₃, with F or CH₃ on the centre, in which what changes is the number of CH₃ groups on the centre", "SiF₃ bound to SiH₃ through a bridge, in which what changes is the bridge", "SiF₃–OSiH₃ with each etchant"], "structures_ang": {"the separate cluster": ["F -0.840 -1.371 2.127", "Si -1.008 -0.107 1.184", "F -0.867 1.173 2.108", "F -2.503 -0.129 0.655", "O 0.038 -0.112 0.014", "Si 1.081 0.096 -1.262", "H 1.416 1.532 -1.351", "H 0.395 -0.367 -2.486", "H 2.287 -0.714 -0.989"], "the reactants' complex": ["F -1.539 1.669 -1.691", "Si 0.033 1.517 -1.566", "F 0.617 2.881 -2.144", "F 0.418 1.527 -0.029", "O 0.645 0.316 -2.379", "Si 1.007 -1.252 -2.797", "Cl -1.412 -1.397 -0.287", "O 1.072 -1.284 1.520", "O -2.105 0.694 1.873", "O 0.135 0.517 2.989", "H 1.563 -1.963 -1.629", "H -0.198 -1.915 -3.329", "H 2.034 -1.147 -3.859", "H 0.324 -1.391 0.871", "H 1.829 -0.979 0.994", "H 0.595 -0.240 2.413", "H -1.983 0.052 1.122", "H -2.243 1.559 1.455", "H 0.034 0.191 3.901", "H -0.826 0.645 2.572"], "saddle 1": ["F 1.095 2.610 0.185", "Si 1.015 1.451 -0.918", "F 1.801 0.094 -0.593", "F 2.134 2.077 -1.925", "O -0.248 1.388 -1.891", "Si -1.792 1.229 -2.452", "Cl -1.376 -2.028 -0.373", "O -0.275 0.601 0.644", "O 0.703 -2.838 1.565", "O 1.209 -0.660 2.610", "H -2.732 1.129 -1.315", "H -2.098 2.436 -3.253", "H -1.866 0.023 -3.303", "H 2.150 -0.430 2.537", "H -0.978 1.189 0.970", "H 0.732 -0.051 1.996", "H -0.034 -2.619 0.887", "H 0.324 -3.451 2.222", "H -0.727 -0.241 0.345", "H 0.964 -1.908 2.060"], "intermediate 1": ["F -2.835 -0.604 -1.122", "Si -1.401 -1.267 -0.758", "F -1.320 -2.579 0.191", "F -1.412 -2.192 -2.145", "O -0.023 -0.464 -1.091", "Si 1.189 -0.427 -2.213", "Cl -1.693 2.690 0.484", "O 1.086 2.050 1.120", "O -1.559 -0.304 0.860", "O 0.780 -0.249 2.215", "H 1.868 -1.743 -2.278", "H 2.145 0.612 -1.763", "H 0.650 -0.072 -3.547", "H 1.617 1.977 0.303", "H 0.784 -0.231 3.187", "H 0.119 2.316 0.855", "H -1.697 0.684 0.737", "H 1.417 -0.938 1.957", "H 1.043 1.121 1.562", "H -0.758 -0.381 1.446"], "saddle 2": ["F -1.112 -2.849 1.444", "Si -0.828 -1.228 1.297", "F -0.067 -0.911 2.682", "F -2.426 -0.964 1.653", "O -0.764 0.257 0.474", "Si -1.981 1.251 -0.108", "Cl 2.779 1.611 -1.890", "O 1.556 1.398 0.716", "O 0.535 -1.698 0.243", "O 0.871 -0.807 -2.015", "H -2.702 1.904 1.007", "H -2.915 0.461 -0.940", "H -1.291 2.271 -0.928", "H 0.640 0.961 0.601", "H 2.001 1.520 -0.224", "H 1.424 2.281 1.113", "H 0.812 -2.630 0.262", "H 0.707 -1.282 -0.755", "H 1.517 -0.051 -2.040", "H 1.245 -1.495 -2.590"], "intermediate 2": ["F -1.300 0.909 0.584", "Si -0.881 -0.658 1.005", "F -1.768 -0.539 2.371", "F -0.489 -2.261 1.414", "O 0.748 -0.225 1.064", "Si 2.074 -1.135 1.553", "Cl 0.428 1.970 -2.820", "O -1.943 0.227 -2.452", "O -1.575 -1.187 -0.438", "O 1.387 1.985 -0.056", "H 1.895 -1.596 2.946", "H 2.292 -2.276 0.640", "H 3.220 -0.201 1.471", "H 1.020 1.990 -1.023", "H -1.137 0.848 -2.564", "H -2.731 0.787 -2.321", "H -1.805 -0.368 -1.585", "H -1.524 -2.138 -0.624", "H 1.007 2.748 0.418", "H 1.081 1.120 0.417"], "saddle 3": ["F -0.862 1.301 -0.097", "Si -0.702 -0.282 0.355", "F -1.813 -0.195 1.579", "F -0.492 -1.925 0.516", "O 0.688 0.077 1.352", "Si 1.364 -0.883 2.547", "Cl 0.869 -0.440 -1.577", "O -1.855 0.701 -3.045", "O -2.031 -0.657 -0.879", "O 2.150 1.649 0.180", "H 2.128 -2.002 1.951", "H 2.283 0.002 3.297", "H 0.303 -1.402 3.437", "H 1.979 1.261 -0.719", "H -2.266 0.289 -3.823", "H -0.895 0.634 -3.197", "H -2.023 -0.132 -1.761", "H -2.150 -1.599 -1.090", "H 1.829 2.571 0.171", "H 1.496 1.031 0.803"], "intermediate 3": ["F -1.728 0.963 -0.477", "Si -1.659 -0.520 0.261", "F -1.313 -2.009 0.941", "F -3.134 -1.019 -0.308", "O 0.062 -0.036 0.842", "Si 1.142 -0.986 1.758", "Cl -2.516 0.255 2.149", "O 0.921 0.395 -2.353", "O 1.025 2.138 -0.154", "O -0.855 -1.136 -1.315", "H 2.306 -0.097 1.957", "H 1.521 -2.181 0.981", "H 0.510 -1.335 3.042", "H 0.443 2.915 -0.125", "H 0.616 0.817 -3.172", "H 1.034 1.126 -1.706", "H 0.407 0.863 0.505", "H 1.874 2.430 0.219", "H -0.147 -0.537 -1.758", "H -0.508 -2.044 -1.289"], "saddle 4": ["F 0.257 -1.019 1.711", "Si 1.570 -1.195 0.710", "F 0.875 -2.502 0.008", "F 2.575 -1.839 1.815", "O -0.296 -0.239 -1.175", "Si -1.065 -1.388 -2.087", "Cl 3.089 -1.254 -0.963", "O -1.898 1.607 0.170", "O 0.163 2.187 1.576", "O 1.789 0.484 0.769", "H -1.852 -2.329 -1.251", "H -1.997 -0.736 -3.046", "H -0.023 -2.121 -2.837", "H 0.862 1.457 1.268", "H -2.268 2.332 -0.360", "H -0.865 0.418 -0.716", "H -0.009 2.071 2.529", "H -0.710 2.002 1.071", "H -2.651 1.217 0.646", "H 2.454 0.847 0.163"], "the products' complex": ["F -1.102 0.706 -1.099", "Si -2.295 -0.012 -0.136", "F -1.811 -1.483 -0.626", "F -3.456 0.705 -1.008", "O 1.284 -0.558 -1.281", "Si 1.340 -2.223 -1.289", "Cl -3.882 -0.987 1.140", "O -1.629 0.714 1.202", "O 2.417 1.104 0.508", "O 0.441 2.246 1.426", "H 0.885 -2.783 0.006", "H 0.507 -2.767 -2.388", "H 2.764 -2.563 -1.505", "H 0.406 -0.117 -1.297", "H -0.378 1.652 1.312", "H -2.063 0.538 2.052", "H 1.319 1.736 1.025", "H 2.087 0.436 -0.152", "H 0.291 3.057 0.909", "H 2.875 0.598 1.199"]}, "run_times": ["search by a learned potential (OrbMol-v2) plus a model of solvation, 2 runs (11 to 20 atoms): 124 to 913 s each on 16 vCPUs (AMD EPYC).", "convergence of saddles, with the descents to their ends, by B3LYP-D4 in C-PCM water, in PySCF, 9 runs (20 atoms): 330 to 3,124 s each on 8 vCPUs (AMD EPYC, Intel Xeon).", "relaxation of the lowest candidates by B3LYP-D4 in C-PCM water, in PySCF, 5 runs (20 atoms): 262 to 397 s each on 8 vCPUs (AMD EPYC, Intel Xeon).", "vibrations by B3LYP-D4 in C-PCM water, in PySCF, 9 runs (20 atoms): 317 to 582 s each on 16 vCPUs (AMD EPYC, Intel Xeon).", "def2-TZVPD single points in PySCF, in four functionals in SMD water, and in ωB97M-V also in C-PCM and a vacuum, 18 runs (2 to 20 atoms): 9 to 660 s each on 4 vCPUs (AMD EPYC, Intel Xeon).", "search by a learned potential (OrbMol-v2) plus a model of solvation, 4 runs (2 to 9 atoms): 9 to 175 s each on 4 vCPUs (AMD EPYC).", "relaxation of the lowest candidates by B3LYP-D4 in C-PCM water, in PySCF, 5 runs (2 to 11 atoms): 16 to 324 s each on 4 vCPUs (AMD EPYC).", "vibrations by B3LYP-D4 in C-PCM water, in PySCF, 5 runs (2 to 11 atoms): 7 to 170 s each on 4 vCPUs (AMD EPYC)."]}